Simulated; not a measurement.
{"series": "Capture at the levels of C_N–Mg_Al in wurtzite AlN", "what_changes": "the charge", "about": "These values are gathered from the members' own records, and the series may have further members that aren't given here. A pair of members is compared in the methods that have both. The methods disagree on it if two put it in opposite orders, each by more than any stated margin, and it's otherwise too close to tell if one is within that margin. Signs are counted likewise. A percentage is null where the mean size is within the margin. Agreement between methods doesn't show that they're right.", "quantities": [{"quantity": "the level above the valence band, in eV", "methods_and_checks": ["DFT, in supercells of 120 to 224 sites, with the screened hybrid HSE06, r²SCAN with 1/ε∞ of exact exchange (DD-r²SCAN), the middle-range hybrid HISS and plain r²SCAN. Each has its own band edges and its own curves, along the line between the two charges' minima. A small v is a vacancy. HSE06's levels passed their lab check, missing 55 measured ones, mostly in Si, Ge and GaN, by 0.13 eV on average (10% of the gap), while HISS's and r²SCAN's failed it. HSE06's differences within a host missed by 0.14 eV, nearly their own mean size, its only three in oxides were about 0.4 eV too shallow, and no gate oxide or silicon nitride was checked."], "members": [{"member": "(+3/+2)", "note": "+3 is never the stable charge. +2 is never the stable charge.", "HSE06": 0.68, "DD-r²SCAN": 1.28, "HISS": 1.23, "r²SCAN": 0.19}, {"member": "(+1/0)", "note": "+1 is never the stable charge. Its own record has further notes. It's outside the gap in r²SCAN.", "HSE06": 0.49, "DD-r²SCAN": 0.78, "HISS": 0.83, "r²SCAN": -0.32}, {"member": "(0/-1)", "note": "Its own record has further notes.", "HSE06": 1.27, "DD-r²SCAN": 1.75, "HISS": 1.7, "r²SCAN": 0.79}, {"member": "(-1/-2)", "note": "Its own record has further notes.", "HSE06": 3.05, "DD-r²SCAN": 3.65, "HISS": 3.62, "r²SCAN": 2.56}], "agreement": {"margin": 0.03, "all methods": {"on_each_pair's_order": {"agree": 6, "disagree": 0}}, "DD-r²SCAN against HSE06": {"on_each_member's_sign": {"agree": 4, "disagree": 0}, "on_each_pair's_order": {"agree": 6, "disagree": 0}, "mean_difference": 0.493, "mean_absolute_difference_as_percent_of_the_mean_size": 35.9, "mean_absolute_difference_in_changes_between_members_as_percent_of_their_mean_size": 12.7}, "HISS against HSE06": {"on_each_member's_sign": {"agree": 4, "disagree": 0}, "on_each_pair's_order": {"agree": 6, "disagree": 0}, "mean_difference": 0.473, "mean_absolute_difference_as_percent_of_the_mean_size": 34.4, "mean_absolute_difference_in_changes_between_members_as_percent_of_their_mean_size": 9.8}, "r²SCAN against HSE06": {"on_each_pair's_order": {"agree": 6, "disagree": 0}, "mean_difference": -0.568, "mean_absolute_difference_as_percent_of_the_mean_size": 41.3, "mean_absolute_difference_in_changes_between_members_as_percent_of_their_mean_size": 12.0}}}, {"quantity": "the mean of the two charges' relaxation energies, in eV", "methods_and_checks": ["DFT, in supercells of 120 to 224 sites, with the screened hybrid HSE06, r²SCAN with 1/ε∞ of exact exchange (DD-r²SCAN), the middle-range hybrid HISS and plain r²SCAN. Each has its own band edges and its own curves, along the line between the two charges' minima. A small v is a vacancy. These missed their lab check: 20 in HSE06, mostly in GaN, were too large by 0.17 eV on average (53% of their mean), as an offset and not a factor, though changes within a host were good to 28%."], "members": [{"member": "(+3/+2)", "note": "+3 is never the stable charge. +2 is never the stable charge.", "HSE06": 1.1, "DD-r²SCAN": 1.16, "HISS": 1.21, "r²SCAN": 1.02}, {"member": "(+1/0)", "note": "+1 is never the stable charge. Its own record has further notes. r²SCAN's rests on an extended curve.", "HSE06": 2.7, "DD-r²SCAN": 2.84, "HISS": 3.05}, {"member": "(0/-1)", "note": "Its own record has further notes.", "HSE06": 0.73, "DD-r²SCAN": 0.81, "HISS": 0.88, "r²SCAN": 0.6}, {"member": "(-1/-2)", "note": "Its own record has further notes.", "HSE06": 0.79, "DD-r²SCAN": 0.84, "HISS": 0.86, "r²SCAN": 0.76}]}, {"quantity": "the classical barrier to capturing a hole, in eV, where the level is in the gap and the curves give one under 2.5", "methods_and_checks": ["DFT, in supercells of 120 to 224 sites, with the screened hybrid HSE06, r²SCAN with 1/ε∞ of exact exchange (DD-r²SCAN), the middle-range hybrid HISS and plain r²SCAN. Each has its own band edges and its own curves, along the line between the two charges' minima. A small v is a vacancy. These missed their lab check: half of 16 in HSE06 were 0.12 to 2.3 eV where the measured activation energy is under 0.09, so a high one doesn't show that the real capture is slow."], "members": [{"member": "(+3/+2)", "note": "+3 is never the stable charge. +2 is never the stable charge.", "HSE06": 0.04, "DD-r²SCAN": 0.01, "HISS": 0.0}, {"member": "(+1/0)", "note": "+1 is never the stable charge. Its own record has further notes. HISS's rests on an extended curve."}, {"member": "(0/-1)", "note": "Its own record has further notes. HSE06's, DD-r²SCAN's, HISS's and r²SCAN's rest on an extended curve.", "r²SCAN": 0.05}, {"member": "(-1/-2)", "note": "Its own record has further notes. HSE06's, HISS's and r²SCAN's rest on an extended curve."}]}]}